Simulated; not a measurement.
{"formula": "LaAu2Ge2", "space_group": "I4/mmm", "property": "relaxed structure and ground state", "method": {"name": "PBE+D3", "program": "dft", "in_general": "The crystal is relaxed with density functional theory in a plane-wave PAW code, using PBE+D3, with spin. That is PBE, a GGA functional, with the D3(BJ) correction for dispersion forces. DFT starts from a learned potential's guess (PET-MAD or PET-OMat) where that lies near the starting structure, and from the starting structure too where the guess goes far. A few collinear magnetic orders are tried wherever a moment survives, and the relaxation keeps the starting symmetry unless such an order lowers it. All this is at 0 K, for perfectly ordered crystals, without zero-point energy, spin–orbit coupling or a Hubbard U."}, "structure": {"cell": {"a": 4.427, "c": 10.504}, "sites": [["La", "2a", 0, 0, 0], ["Au", "4d", 0, 0.5, 0.25], ["Ge", "4e", 0, 0, 0.3833]], "relaxed_in": "PBE+D3", "starting_structure": "a calculated one from the Alexandria database", "before_relaxation": {"space_group": "I4/mmm", "cell": {"a": 4.516, "c": 10.514}, "sites": [["La", "2a", 0, 0, 0], ["Au", "4d", 0, 0.5, 0.25], ["Ge", "4e", 0, 0, 0.3815]]}}, "values": {"volume_Å3_per_atom": 20.58, "density_g_per_cm3": 10.94, "formation_energy_eV_per_atom": -0.63, "band_gap_eV": 0.0, "magnetic_order": "none"}, "notes_on_the_results": {"notes": ["Relaxed LaAu₂Ge₂: space group I4/mmm, 5 atoms in the primitive cell, 20.58 Å³ per atom, 10.94 g/cm³", "Neighbours: La has 8 Ge at 3.36 Å and 8 Au at 3.43 Å [2 more Ge at 4.03 Å]. Au has 4 Ge at 2.62 Å, 4 Au at 3.13 Å and 4 La at 3.43 Å. Ge has 1 Ge at 2.45 Å, 4 Au at 2.62 Å and 4 La at 3.36 Å [1 more La at 4.03 Å].", "Formation energy: −0.630 eV per atom, from double hcp La (space group P6_3/mmc), fcc Au (space group Fm-3m) and Ge (space group Fd-3m).", "Magnetism: no moments. No lower state came from starting with parallel spins.", "Band gap (PBE+D3): none, so it is a metal. The density of states at the Fermi level, averaged over about 0.1 eV, is 0.29 per eV per atom."]}, "run_times": {"this_calculation": ["The learned potential PET-MAD, first guess at the structure, which DFT may not use (5 atoms): 12 s on 4 vCPUs (Intel Xeon).", "PBE+D3 single point, 5 runs (5 atoms): from 4 s (75 k-points, spin-polarised) to 6 s (864 k-points) on 4 vCPUs (AMD EPYC), summing to 24 s.", "PBE+D3 relaxation (5 atoms, 400 k-points, 5 steps): 9 s on 4 vCPUs (AMD EPYC).", "PBE+D3 single point with band energies (5 atoms, 512 k-points, bands at 199 k-points): 10 s on 4 vCPUs (AMD EPYC).", "s-dftd3, D3 dispersion energies at several volumes (5 atoms): 1 s on 4 vCPUs (Intel Xeon).", "Together these used 3.7 vCPU-minutes."]}}